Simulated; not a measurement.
{"formula": "Cs2AgCl2F2", "space_group": "Cmce", "property": "relaxed structure and formation energy", "method": {"name": "r²SCAN+rVV10", "program": "dft"}, "notes": ["A learned potential took the relaxation's first steps, and DFT finished it. No distortion of lower symmetry was looked for, except any that an order of spins or orbitals brings, so the crystal may be unstable against one.", "The hull is built from a list of measured and predicted phases of these elements, in the same method. Most of those were relaxed by a learned potential and then loosely by DFT, which in a few left the potential's cell as it was.", "In our tests the cohesive energies of 22 transition metals missed by 0.4 eV per atom on average, and a compound carries its elements' errors in proportion.", "The formation energy is relative to bcc Cs, fcc Ag, Cl₂ molecules and F₂ molecules.", "Our list of phases has no other structure of this formula, so none was compared.", "Without a U, the gap in r²SCAN+rVV10 of a compound with moments on an open d shell can be several times too narrow.", "r²SCAN+rVV10 can choose the wrong magnetic order, or give one to a crystal that really has none."], "caution": "Some of these results are doubtful; see the notes after them.", "values": {"formation_energy_eV_per_atom": -2.014, "energy_above_hull_meV_per_atom": 8, "cohesive_energy_eV_per_atom": 3.32, "band_gap_eV": 0.81, "gap_is_direct": false, "least_direct_gap_eV": 1.75, "density_g_per_cm3": 4.38, "volume_Å3_per_atom": 26.12, "magnetic_order": "ferromagnetic", "kind_of_order_is_decided_in_this_method": false, "net_moment_μB_per_formula_unit": 1.0, "dimensions_of_bonding": 3, "is_polar": false, "nearest_neighbours_Å": {"Ag–F": 2.11, "Ag–Cl": 2.46, "Cs–F": 3.1}, "neighbours": {"Cs": "4 F at 3.10 Å and 5 Cl (4 at 3.45 and 1 at 3.47 Å)", "Ag": "4 F (2 at 2.11 and 2 at 2.71 Å, the nearest two 180° apart) and 2 Cl at 2.46 Å", "Cl": "1 Ag at 2.46 Å and 5 Cs (4 at 3.45 and 1 at 3.47 Å)", "F": "2 Ag at 2.11 and 2.71 Å (180° apart) and 4 Cs at 3.10 Å"}, "shortest_distances_of_other_pairs_Å": {"Cs–Cs": 3.86, "Cs–Ag": 3.92}, "lowest_mixture_of_other_formulas": [{"formula": "Cs2AgF4", "space_group": "Cmce", "share_of_atoms": 0.5, "formation_energy_eV_per_atom": -2.366, "structure_is_from": "the Materials Project"}, {"formula": "CsAgCl3", "space_group": "I4/mmm", "share_of_atoms": 0.357, "formation_energy_eV_per_atom": -1.413, "structure_is_from": "the Materials Project"}, {"formula": "CsCl", "space_group": "Pm-3m", "share_of_atoms": 0.143, "formation_energy_eV_per_atom": -2.341, "structure_is_from": "the Materials Project"}], "energy_above_that_mixture_meV_per_atom": 8}, "structure": {"cell": {"a": 15.732, "b": 6.819, "c": 6.818}, "sites": [["Cs", "8d", 0.3772, 0, 0], ["Ag", "4a", 0, 0, 0], ["Cl", "8d", 0.1564, 0, 0], ["F", "8f", 0, 0.2192, 0.2192]], "relaxed_in": "r²SCAN+rVV10", "before_relaxation": {"source": "a calculated one, made by putting other elements into a structure from the Materials Project or the Crystallography Open Database and relaxing it with the learned potential PET-OMat", "space_group": "Cmce", "cell": {"a": 16.085, "b": 7.073, "c": 7.074}, "sites": [["Cs", "8d", 0.3766, 0, 0], ["Ag", "4a", 0, 0, 0], ["Cl", "8d", 0.1537, 0, 0], ["F", "8f", 0, 0.217, 0.2103]]}}, "notes_on_the_results": {"notes": ["Through its 2 Cl and 4 F, Ag shares corners with 4 Ag (Ag–F–Ag 180°). That count leaves out Cs.", "The magnetic order is undecided, since the lowest states are too close to rank with confidence.", "The band gap runs from the top of the valence bands at a point near k = (0.5, 0, 0) in the majority spin to the bottom of the conduction bands at a point near k = (0, 0.45, 0) in the other. The least direct gap within one spin lies at a point near k = (0, 0.45, 0). Here k is in the reciprocal axes of the conventional cell."], "on_the_method": {"known_error": "On compounds with a large volume per atom in our tests, it missed measured formation enthalpies by 0.06 eV per atom and volumes by 1.7% on average. Its competing phases and elements may have used any of our builds. Put on one zero, their energies agreed within 0.13 meV per atom in nine of ten, but about one magnetic run in fifty ended in another state."}}, "run_times": {"relaxation_and_ground_state": ["The learned potential PET-MAD, first guess at the structure, which DFT may not use (14 atoms): 15 s on 4 vCPUs (Intel Xeon).", "r²SCAN+rVV10 single point, 2 runs (14 atoms): 23 s (75 k-points, light settings) and 38 s (36 k-points, spin-polarised) on 4 vCPUs (Intel Xeon).", "r²SCAN+rVV10 single point, 16 runs (spin-polarised): from 9 s (14 atoms, 72 k-points, light settings) to 42 s (28 atoms, 60 k-points) on 16 vCPUs (Intel Xeon), summing to 5.0 min.", "r²SCAN+rVV10 relaxation (14 atoms, 75 k-points, spin-polarised, 5 steps): 27 s on 16 vCPUs (Intel Xeon).", "r²SCAN+rVV10 single point with band energies, 3 runs (14 atoms, 120 k-points, spin-polarised): from 19 s (bands at 72 k-points) to 47 s (bands at 86 k-points) on 16 vCPUs (Intel Xeon), summing to 96 s.", "Together these used 2.0 vCPU-hours."]}}